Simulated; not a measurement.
{"formula": "InIrF6", "space_group": "C2/m", "property": "relaxed structure and formation energy", "method": {"name": "r²SCAN+rVV10", "program": "our DFT code", "known_error": "On layered crystals in our tests, it missed measured formation enthalpies by 0.08 eV per atom and volumes by 1.9% on average; but in 131 F-rich crystals, r²SCAN+rVV10, mostly without a U, made every volume smaller than the measured one, by 6% on average. Its competing phases and elements may have used any of our builds. Put on one zero, their energies agreed within 0.13 meV per atom in nine of ten, but about one magnetic run in fifty ended in another state."}, "notes": ["A learned potential took the relaxation's first steps, and DFT finished it. No distortion of lower symmetry was looked for, except any that an order of spins or orbitals brings, so the crystal may be unstable against one.", "The values with spin–orbit coupling rest on a further run, with no atom moved. All the others leave it out. In our tests on six compounds, our DFT code and VASP differed by 0.01 eV per atom on average in the coupling's effect on the formation energy.", "The hull is built from a list of measured and predicted phases of these elements, in the same method. Most of those were relaxed by a learned potential and then loosely by DFT, which in a few left the potential's cell as it was.", "In our tests the cohesive energies of 22 transition metals missed by 0.4 eV per atom on average, and a compound carries its elements' errors in proportion.", "A label such as F1 counts that element's sites, in the structure's order.", "The formation energy is relative to fcc In, fcc Ir and F₂ molecules.", "Our list of phases has no other structure of this formula, so none was compared.", "In our tests on compounds of Rh, Ir, Pd, Pt or Au with oxygen or a halogen, the gap in r²SCAN+rVV10 was typically 30 to 50% narrower than HSE06's, which may itself be too wide.", "With spin–orbit coupling a gap in r²SCAN+rVV10 is usually too narrow, so it needn't be nearer the real one than the gap without."], "values": {"formation_energy_eV_per_atom": -2.116, "energy_above_hull_meV_per_atom": 77, "cohesive_energy_eV_per_atom": 4.06, "band_gap_eV": 2.1, "gap_is_direct": true, "least_direct_gap_eV": 2.1, "density_g_per_cm3": 6.68, "volume_Å3_per_atom": 13.09, "magnetic_order": "none", "formation_energy_with_spin_orbit_eV_per_atom": -2.131, "band_gap_with_spin_orbit_eV": 1.84, "least_direct_gap_with_spin_orbit_eV": 1.86, "dimensions_of_bonding": 2, "is_polar": false, "nearest_neighbours_Å": {"Ir–F": 2.0, "In–F": 2.06}, "neighbours": {"In": "6 F (2 at 2.06 and 4 at 2.11 Å) [InF₆ octahedron, angles 74 to 106°]", "Ir": "6 F (2 at 2.00 and 4 at 2.01 Å) [IrF₆ octahedron, angles 78 to 102°]", "F1": "1 Ir at 2.00 Å and 1 In at 2.06 Å (Ir–F–In 167°)", "F2": "1 Ir at 2.01 Å and 1 In at 2.11 Å (Ir–F–In 104°)"}, "shortest_distances_of_other_pairs_Å": {"In–Ir": 3.24}, "lowest_mixture_of_other_formulas": [{"formula": "IrF3", "space_group": "R-3c", "share_of_atoms": 0.5, "formation_energy_eV_per_atom": -1.545, "structure_is_from": "the Materials Project"}, {"formula": "InF3", "space_group": "Pnma", "share_of_atoms": 0.5, "formation_energy_eV_per_atom": -2.841, "structure_is_by_analogy": true}], "energy_above_that_mixture_meV_per_atom": 77}, "structure": {"cell": {"a": 5.175, "b": 8.023, "c": 5.163, "beta": 102.35}, "sites": [["In", "2a", 0, 0, 0], ["Ir", "2d", 0, 0.5, 0.5], ["F", "4i", 0.2193, 0, 0.7115], ["F", "8j", 0.2213, 0.3426, 0.7598]], "relaxed_in": "r²SCAN+rVV10", "before_relaxation": {"source": "a calculated one from the Alexandria database", "space_group": "C2/m", "cell": {"a": 5.286, "b": 8.696, "c": 5.256, "beta": 102.8}, "sites": [["In", "2a", 0, 0, 0], ["Ir", "2d", 0, 0.5, 0.5], ["F", "4i", 0.233, 0, 0.7231], ["F", "8j", 0.2281, 0.3527, 0.7511]]}}, "notes_on_the_results": {"notes": ["Through its 6 F, In shares edges with 2 Ir, and corners with 2 Ir. Through its 6 F, Ir shares edges with 2 In, and corners with 2 In.", "The strongest bonds, judged by their lengths, form layers, and the shortest contact between those is F–F at 2.76 Å.", "The InF₃ in the mixture lies 9 meV per atom below a measured form, which is in space group R-3c (COD 1535574).", "No moments survive from a start with parallel spins.", "The band gap is direct, at Γ."]}, "run_times": {"relaxation_and_ground_state": ["The learned potential PET-MAD, first guess at the structure, which DFT may not use (8 atoms): 13 s on 4 vCPUs (AMD EPYC).", "Our DFT code, r²SCAN+rVV10 single point, 2 runs (8 atoms): 6 s (96 k-points, spin-polarised) and 6 s (60 k-points) on 4 vCPUs (AMD EPYC).", "Our DFT code, r²SCAN+rVV10 relaxation (8 atoms, 96 k-points, 8 steps): 23 s on 4 vCPUs (AMD EPYC).", "Our DFT code, r²SCAN+rVV10 relaxation (8 atoms, 392 k-points, 2 steps): 6 s on 16 vCPUs (AMD EPYC).", "Our DFT code, r²SCAN+rVV10 single point with band energies, 2 runs (8 atoms, 96 k-points): 7 s (bands at 5 k-points) and 20 s (bands at 150 k-points) on 4 vCPUs (AMD EPYC).", "Our DFT code, r²SCAN+rVV10+SOC single point with band energies, 2 runs (8 atoms, 60 k-points): 6 s (bands at 10 k-points) and 9 s (with a search for the band edges over many further k-points) on 16 vCPUs (AMD EPYC).", "Together these used 11 vCPU-minutes."]}}